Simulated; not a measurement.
{"material": "amorphous Si₃₅Ba₃₃Al₃₂ oxynitride with 24% N", "family": "silicate glasses and oxynitrides", "design": {"base": "Al", "second": "Si", "second_percent": 35, "third": "Ba", "third_percent": 33, "fourth": null, "fourth_percent": 0, "nitrogen": 24}, "nominal_atomic_percent": {"Al": 13.63, "Ba": 14.05, "N": 13.78, "O": 43.63, "Si": 14.9}, "method": "One cell of this glass, which learned potentials quenched from the melt and DFT then relaxed. One cell's values scatter about the glass's. Springs kept the hot anions from pairing. So fast a quench leaves more disorder than a real glass has, and the composition may really crystallise or unmix. VASP then calculated the cells in r²SCAN+rVV10 at one k-point, without spin. A cell counts as relaxed if no force is over 0.15 eV/Å. A learned potential proposes how the ions follow a strain or a field, and directions in which it slides are pinned. That can leave one cell's modulus a fifth too high. The moduli are Voigt's averages, an upper bound. Neighbours are counted within 1.32 times the cation's usual distance to its three nearest anions, and their means are over the cations. The mean bond length averages each kind of bond's median. The formation energy is from the elements' crystals and molecules, whose runs had their own cutoff and k-meshes, with no correction. The electrons' responses are plain r²SCAN's. The spectrum is of independent electrons on a finer mesh, with the empty bands raised by HSE06's shift. Tauc's line is fitted where α is 30,000 to 200,000 per cm, and no gap is given where it ends well below the cells' lowest transitions. The index is at 633 nm, from ε∞ in a finite field, with that spectrum's dispersion.", "check_against_measurements": {"summary": "Against measurements on dense films and bulk glasses of oxides and oxynitrides, this method's mean error, and its root-mean-square error in a change, were: density 1% low and 5% (45 cases); Young's modulus 18% low and 21% (29 cases); index 1% high and 3% (34 cases); dielectric constant κ 3% low and 37% (76 cases); Tauc gap 13% low and 23% (31 cases, and 1 with no value). Over amorphous materials of all sorts, they were 1% high and 2% for 50 bond lengths, and 1% high and 13% for 53 coordination numbers. No formation energy or thermal conductivity was compared.", "properties": {"density": {"bar": "met", "least_change_taken_as_resolved": "12%"}, "Young's modulus": {"bar": "missed, with an error in a change of 21% (23% among films), against a bar of 11% and 64% for predicting no change", "least_change_taken_as_resolved": "26%"}, "refractive index": {"bar": "missed, with an error in a change of 4.1% among films, against a bar of 3.5% and 19% for predicting no change", "least_change_taken_as_resolved": "7%"}, "dielectric constant κ": {"bar": "missed, with an error in a change of 37% (45% among films), against a bar of 15% and 90% for predicting no change", "least_change_taken_as_resolved": "45%"}, "Tauc gap": {"bar": "missed, with an error in a change of 23%, against a bar of 9% and 39% for predicting no change", "least_change_taken_as_resolved": "26%"}, "mean bond length": {"bar": "missed, with an error in a change of 2.7% among films, against a bar of 2% and 22% for predicting no change", "least_change_taken_as_resolved": "4%"}, "mean coordination number": {"bar": "missed, with an error in a change of 13% (15% among films), against a bar of 10% and 69% for predicting no change", "least_change_taken_as_resolved": "17%"}}}, "atoms_in_the_cell": {"Al": 14, "Ba": 15, "N": 14, "O": 45, "Si": 15}, "density_g_per_cm3": 4.027, "youngs_modulus_gpa": 71.836, "mean_coordination": 5.477, "mean_bond_length_angstrom": 2.308, "formation_energy_ev_per_atom": -2.707, "static_dielectric_constant": 11.819, "refractive_index": 1.773, "tauc_gap_ev": 4.925, "bulk_modulus_gpa": 62.934, "shear_modulus_gpa": 27.423, "electronic_dielectric_constant": 3.07, "hse06_gap_between_levels_at_gamma_ev": 4.206, "failures": [], "structure_from_the_learned_potential": {"cubic_cell_side_angstrom": 11.604, "positions_angstrom": {"Al": [[5.525, 1.714, 9.814], [3.922, 5.443, 2.296], [4.654, 0.308, 7.818], [2.792, 10.783, 1.714], [4.138, 3.652, 7.646], [7.571, 3.538, 9.676], [3.375, 10.221, 6.335], [6.762, 10.687, 5.832], [5.068, 10.213, 10.52], [0.335, 6.478, 3.014], [6.242, 8.203, 9.271], [4.908, 3.188, 0.295], [3.133, 8.427, 8.447], [10.92, 0.695, 4.29]], "Ba": [[6.616, 5.751, 4.511], [10.293, 6.53, 9.856], [8.5, 10.864, 2.722], [4.65, 2.199, 4.241], [3.332, 7.199, 11.373], [2.582, 5.741, 5.5], [7.214, 5.882, 0.529], [1.799, 3.37, 11.096], [5.593, 8.962, 2.449], [1.158, 2.057, 7.039], [11.333, 11.476, 0.516], [0.196, 8.787, 6.441], [9.786, 4.39, 6.921], [9.229, 0.052, 8.088], [10.497, 3.524, 2.66]], "N": [[4.08, 1.895, 10.885], [8.985, 7.976, 0.013], [7.99, 8.968, 9.193], [2.906, 11.475, 7.672], [1.147, 10.688, 2.653], [0.877, 8.123, 3.721], [9.849, 1.832, 5.32], [7.275, 0.851, 6.209], [7.315, 3.374, 5.764], [3.893, 10.716, 0.146], [8.41, 10.808, 11.455], [10.444, 9.221, 2.064], [6.708, 7.374, 7.506], [5.313, 2.135, 7.93]], "O": [[2.988, 6.74, 8.742], [0.736, 5.752, 7.615], [6.601, 10.275, 4.202], [8.013, 2.565, 8.233], [5.081, 6.58, 1.674], [1.827, 9.373, 9.181], [7.689, 5.081, 8.719], [2.703, 4.152, 8.662], [5.825, 6.549, 9.8], [3.286, 3.248, 6.193], [10.638, 6.515, 1.806], [9.561, 7.544, 7.357], [3.754, 4.376, 0.883], [0.226, 11.212, 8.13], [0.252, 5.192, 4.147], [8.003, 9.666, 6.624], [11.12, 2.955, 0.232], [8.195, 7.511, 2.532], [9.658, 1.336, 10.498], [5.246, 5.018, 7.547], [4.38, 4.723, 3.788], [5.394, 11.519, 9.377], [5.795, 2.614, 1.71], [10.458, 0.966, 2.654], [11.017, 3.165, 9.097], [7.502, 1.736, 3.576], [2.179, 0.829, 0.939], [1.078, 1.127, 4.535], [8.972, 3.913, 10.674], [2.176, 10.448, 5.146], [10.894, 10.439, 4.508], [1.908, 0.332, 10.098], [5.083, 10.786, 6.491], [3.741, 7.744, 4.092], [2.963, 8.931, 1.882], [4.6, 8.967, 9.288], [1.209, 5.74, 10.28], [3.015, 8.586, 6.762], [6.004, 3.65, 10.535], [3.415, 0.087, 3.222], [2.244, 6.39, 2.382], [7.182, 1.52, 10.337], [7.919, 4.056, 2.371], [6.353, 9.066, 11.097], [8.178, 1.626, 1.112]], "Si": [[1.941, 11.467, 3.93], [10.251, 2.898, 10.495], [9.562, 7.838, 1.66], [8.162, 1.953, 5.126], [3.126, 0.557, 11.254], [1.703, 10.969, 8.763], [1.837, 5.585, 8.787], [6.338, 5.924, 8.335], [7.349, 2.581, 2.16], [2.506, 7.962, 3.115], [8.153, 8.328, 7.584], [8.114, 9.245, 10.894], [8.271, 0.827, 11.284], [11.601, 9.565, 3.2], [6.87, 2.316, 7.07]]}}, "structure_relaxed_by_dft": {"cubic_cell_side_angstrom": 11.589, "positions_angstrom": {"Al": [[5.518, 1.721, 9.796], [3.924, 5.424, 2.311], [4.642, 0.305, 7.801], [2.795, 10.774, 1.707], [4.118, 3.64, 7.642], [7.56, 3.536, 9.655], [3.379, 10.19, 6.312], [6.749, 10.675, 5.818], [5.061, 10.198, 10.498], [0.354, 6.466, 3.02], [6.234, 8.188, 9.267], [4.895, 3.183, 0.293], [3.126, 8.412, 8.434], [10.911, 0.695, 4.299]], "Ba": [[6.617, 5.817, 4.419], [10.284, 6.528, 9.83], [8.494, 10.853, 2.715], [4.656, 2.191, 4.272], [3.351, 7.151, 11.358], [2.619, 5.76, 5.528], [7.22, 5.868, 0.505], [1.786, 3.368, 11.092], [5.585, 8.965, 2.424], [1.125, 2.082, 7.034], [11.329, 11.479, 0.526], [0.183, 8.77, 6.45], [9.751, 4.421, 6.898], [9.211, 0.066, 8.067], [10.486, 3.517, 2.666]], "N": [[4.069, 1.899, 10.863], [8.98, 7.966, 0.028], [7.985, 8.95, 9.188], [2.9, 11.433, 7.659], [1.151, 10.68, 2.642], [0.897, 8.116, 3.721], [9.844, 1.828, 5.326], [7.258, 0.853, 6.188], [7.316, 3.377, 5.75], [3.89, 10.706, 0.147], [8.4, 10.791, 11.456], [10.431, 9.206, 2.083], [6.683, 7.372, 7.503], [5.295, 2.132, 7.911]], "O": [[2.976, 6.725, 8.73], [0.714, 5.746, 7.613], [6.593, 10.273, 4.181], [7.997, 2.558, 8.222], [5.11, 6.554, 1.71], [1.812, 9.35, 9.169], [7.657, 5.07, 8.698], [2.684, 4.14, 8.659], [5.805, 6.535, 9.793], [3.258, 3.23, 6.193], [10.647, 6.506, 1.805], [9.539, 7.516, 7.346], [3.752, 4.382, 0.881], [0.209, 11.184, 8.116], [0.246, 5.187, 4.162], [7.985, 9.658, 6.618], [11.104, 2.931, 0.244], [8.195, 7.476, 2.547], [9.648, 1.33, 10.474], [5.203, 5.017, 7.53], [4.38, 4.708, 3.804], [5.386, 11.507, 9.361], [5.784, 2.6, 1.705], [10.443, 0.956, 2.661], [11.018, 3.166, 9.093], [7.507, 1.737, 3.567], [2.178, 0.837, 0.936], [1.08, 1.137, 4.521], [8.964, 3.911, 10.653], [2.18, 10.439, 5.131], [10.901, 10.433, 4.515], [1.895, 0.328, 10.083], [5.079, 10.766, 6.48], [3.773, 7.756, 4.085], [2.959, 8.916, 1.87], [4.589, 8.948, 9.279], [1.194, 5.74, 10.279], [3.003, 8.56, 6.745], [5.992, 3.643, 10.517], [3.424, 0.09, 3.21], [2.262, 6.374, 2.403], [7.169, 1.519, 10.324], [7.906, 4.064, 2.367], [6.348, 9.05, 11.081], [8.178, 1.633, 1.105]], "Si": [[1.944, 11.461, 3.917], [10.241, 2.892, 10.484], [9.561, 7.821, 1.667], [8.157, 1.957, 5.12], [3.124, 0.557, 11.235], [1.691, 10.95, 8.747], [1.821, 5.575, 8.782], [6.305, 5.917, 8.312], [7.341, 2.581, 2.153], [2.52, 7.956, 3.118], [8.131, 8.315, 7.575], [8.108, 9.228, 10.884], [8.262, 0.824, 11.264], [0.011, 9.557, 3.208], [6.853, 2.319, 7.051]]}}, "run_times": ["melt and quench on the learned potential PET-MAD-S 1.6 (with VASP's single points, to correct its pressure), 6 runs (99 to 103 atoms): 4,812 to 11,141 s each on 4 vCPUs (AMD EPYC, Intel Xeon).", "r²SCAN+rVV10 relaxation in VASP, 6 runs (99 to 103 atoms): 323 to 1,337 s each on 16 vCPUs (AMD EPYC, Intel Xeon).", "r²SCAN response to a field in VASP, 4 runs (101 to 103 atoms): 905 to 2,277 s each on 16 vCPUs (AMD EPYC, Intel Xeon).", "r²SCAN+rVV10 force constants in VASP, 4 runs (101 to 103 atoms): 517 to 973 s each on 16 vCPUs (AMD EPYC).", "r²SCAN+rVV10 elastic constants in VASP, 6 runs (99 to 103 atoms): 1,105 to 1,644 s each on 16 vCPUs (AMD EPYC, Intel Xeon).", "HSE06 levels in VASP, 4 runs (101 to 103 atoms): 195 to 459 s each on 16 vCPUs (AMD EPYC, Intel Xeon).", "r²SCAN optical spectrum in VASP, 4 runs (101 to 103 atoms): 548 to 1,045 s each on 16 vCPUs (AMD EPYC, Intel Xeon)."]}